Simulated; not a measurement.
{"material": "RhGe on AlGaSb₂(110)", "family": "semiconductors under one contact", "design": {"semiconductor": "AlGaSb2", "face": "(110)", "contact": "RhGe"}, "name": "RhGe on AlGaSb₂(110)", "semiconductor": "AlGaSb2", "semiconductor_face": "(110)", "contact": "RhGe", "contact_structure": "MnP type", "contact_space_group": "Pnma", "spin": "none, so any magnetic order is left out", "terminating_element": null, "segregated_element": null, "method": "Periodic cells of alternating semiconductor and contact, each with two interfaces and its own orientation of the contact, which takes the strain. The learned potential PET-MAD chose each cell's endings and arrangement. Our DFT code then relaxed all but the semiconductor's middle in r²SCAN (PAW, 480 eV). A barrier joins r²SCAN's Fermi level to the bulk's HSE06 band edges through the electrostatic potential in that middle, with spin–orbit coupling in the valence edge. It and the interface energy are means of the cell's two interfaces. The interface energy is against the bulk semiconductor and the strained contact, whose strain energy is the learned potential's, at the chemical potentials given, which are in the middle of any range that is left free, and against the pure element for any added atoms. That with no reservoir has each cell at the potentials that favour it least, of those that the two crystals allow with the difference between the two mixed elements held as given. A relaxation has settled once its forces are under 0.12 eV/Å and the next step promises under 0.03 eV, or once they are under 0.35 eV/Å and two steps have gained under 0.03 eV.", "check_against_measurements": {"summary": "The calculated electron barriers were compared with 84 published values, for cleanly laid metals and a few silicides on 16 semiconductors, and their difference between two semiconductors under one contact was 0.42 eV off (root mean square), or 0.38 eV without two partly finished cases. Diamond, SiC, GaN and ZnO were then set aside, as their barriers had been 0.6 to 1.2 eV off in separate checks of changing the contact, and on the other eleven it was 0.30 eV off, against 0.58 eV for predicting none, with barriers that were 0.16 eV too low on average, and nearly 0.4 eV on ZnS, ZnTe and CdTe. The difference between two contacts on one III–V crystal was worse than predicting none, and so was that between two nitrides or other such compounds on Si or Ge. On Ge, counting a later comparison, six of the seven contacts that were calculated under 0.35 eV measure 0.49 to 0.60. The ordered alloys, InAs, GaSb, AlSb, AlP, BP, BAs, BeTe, CdSe, the polar faces of CdS, compound contacts on any of these but Si and Ge, hole barriers, interface energies and the effect of changing the face are unchecked.", "properties": {"electron barrier": {"bar": "missed, with an error in a change of 0.42 eV, against a bar of 0.40 and 1.50 for predicting no change, once two partly finished cases are counted", "least_change_taken_as_resolved": "0.45 eV"}}, "failed": {"a barrier's change between two contacts on one III–V crystal": "an error in a change of 0.22 eV, against a bar of 0.40 and 0.17 for predicting no change", "a barrier's change between two nitrides or other such compounds on Si or Ge": "an error in a change of 0.36 eV, against a bar of 0.40 and 0.26 for predicting no change"}}, "notes": ["every interface is clean and at 0 K; the search lets the outer 3 to 4 Å of each crystal mix, which for a reactive metal can take up most or all of the contact, as that may be only 11 Å thick", "the search is short and can miss the lowest arrangement, and the barriers have no image lowering or band bending", "the k-mesh is shifted to leave out the zone's centre, so states at a band's very edge aren't sampled; a negative barrier means that the Fermi level lies in the band, and its size is rough", "VASP supplied the band edges' small steps from the k-mesh to the true extrema, and the spin–orbit shift", "the two mixed elements' chemical potentials differ as the energies of formation of AlSb and GaSb do, or as nearly as the contact allows", "AlGaSb₂ is an ordered crystal, which stands for the alloy with equal parts", "a parent compound's calculated gap is 0.2 to 0.4 eV too narrow, so this crystal's is probably narrower than the real alloy's"], "caution": "Some of these results are doubtful; see the notes after them.", "electron_barrier_eV": 0.55, "hole_barrier_eV": 0.29, "hse06_band_gap_eV": 0.85, "interface_energy_J_per_m2": 0.45, "interface_energy_with_no_reservoir_J_per_m2": 0.88, "values_are": "means over the cells", "cells_without_a_result": 0, "barrier_standard_error_eV": 0.07, "barrier_standard_error_is": "from the 0.14 eV by which such a contact's cells usually scatter", "chemical_potentials_against_the_elements_eV": {"Al": -0.3, "Ga": -0.23, "Sb": -0.23, "Rh": -0.56, "Ge": -0.56}, "cells": [{"contact_face": "(100)", "contact_strains_percent": [4.9, -4.2], "area_angstrom2": 107.2, "formula": "Al30Ga24Ge41Rh50Sb53", "electron_barrier_eV": 0.6, "hole_barrier_eV": 0.25, "interface_energy_J_per_m2": 0.4, "rough_electron_barriers_at_the_semiconductors_upper_and_lower_faces_from_the_field_in_its_middle_eV": [0.66, 0.54], "k_mesh": [4, 2, 1], "largest_force_eV_per_angstrom": 0.064, "relaxation_settled": true, "thickest_mixed_layer_angstrom": 1.2, "contact_atoms": 91, "contact_atoms_over_3.6_angstrom_from_the_semiconductors": 54, "structure_from_the_learned_potential": {"lattice_angstrom": [[0.0, 6.152, 0.0], [-17.433, 0.0, 0.0], [5.133, 0.937, 40.918]], "species": ["Rh", "Rh", "Rh", "Rh", "Rh", "Rh", "Rh", "Rh", "Rh", "Rh", "Ge", "Ge", "Ge", "Ge", "Ge", "Ge", "Ge", "Ge", "Ge", "Ge", "Rh", "Rh", "Rh", "Rh", "Rh", "Rh", "Rh", "Rh", "Rh", "Rh", "Al", "Al", "Al", "Al", "Al", "Sb", "Sb", "Sb", "Sb", "Sb", "Sb", "Sb", "Sb", "Sb", "Ga", "Ga", "Ga", "Ga", "Al", "Sb", "Al", "Al", "Al", "Sb", "Sb", "Sb", "Sb", "Sb", "Ga", "Sb", "Sb", "Ga", "Ga", "Ga", "Sb", "Al", "Sb", "Al", "Sb", "Al", "Sb", "Al", "Ga", "Sb", "Ga", "Sb", "Ga", "Sb", "Ga", "Sb", "Sb", "Al", "Sb", "Al", "Sb", "Al", "Sb", "Al", "Ga", "Sb", "Ga", "Sb", "Ga", "Sb", "Ga", "Sb", "Sb", "Al", "Sb", "Al", "Sb", "Al", "Sb", "Al", "Ga", "Sb", "Ga", "Sb", "Ga", "Sb", "Ga", "Sb", "Sb", "Sb", "Al", "Sb", "Sb", "Al", "Al", "Al", "Ga", "Ga", "Ga", "Ga", "Sb", "Sb", "Sb", "Sb", "Ge", "Sb", "Sb", "Sb", "Sb", "Rh", "Al", "Al", "Al", "Al", "Al", "Rh", "Rh", "Rh", "Rh", "Rh", "Rh", "Rh", "Rh", "Rh", "Ge", "Ge", "Ge", "Ge", "Ge", "Ge", "Ge", "Ge", "Ge", "Ge", "Rh", "Rh", "Rh", "Rh", "Rh", "Rh", "Rh", "Rh", "Rh", "Rh", "Ge", "Ge", "Ge", "Ge", "Ge", "Ge", "Ge", "Ge", "Ge", "Ge", "Rh", "Rh", "Rh", "Rh", "Rh", "Rh", "Rh", "Rh", "Rh", "Rh", "Ge", "Ge", "Ge", "Ge", "Ge", "Ge", "Ge", "Ge", "Ge", "Ge"], "cartesian_positions_angstrom": [[-1.932, 2.582, -18.969], [-15.882, 2.561, -18.858], [-5.362, 2.537, -18.74], [-12.421, 2.549, -18.695], [-0.18, 0.109, -18.848], [-8.864, 2.537, -18.642], [-3.669, 0.088, -18.783], [-14.146, 0.059, -18.686], [-7.102, 0.037, -18.595], [-10.657, 0.055, -18.578], [-3.6, 3.963, -17.804], [-0.216, 3.976, -17.906], [-14.206, 3.89, -17.631], [-10.657, 3.884, -17.576], [-7.064, 3.849, -17.53], [-1.906, 0.946, -17.183], [-15.957, 0.879, -17.043], [-12.442, 0.875, -16.852], [-5.277, 0.854, -16.895], [-8.864, 0.858, -16.806], [-1.861, 3.216, -16.154], [-16.142, 3.21, -16.058], [-5.084, 3.17, -15.933], [-0.324, 5.62, -16.001], [-12.468, 3.194, -15.894], [-8.897, 3.179, -15.86], [-3.418, 5.637, -15.933], [-14.271, 5.646, -15.882], [-7.043, 5.629, -15.806], [-10.673, 5.633, -15.777], [-0.293, 1.694, -15.067], [-6.976, 1.9, -14.894], [-14.352, 1.877, -14.934], [-10.697, 1.833, -14.8], [-3.381, 1.737, -14.866], [-5.184, 4.932, -14.092], [-16.024, 4.861, -14.092], [-8.838, 4.928, -14.032], [-12.522, 4.935, -14.051], [-1.857, 4.69, -14.029], [-2.287, 1.525, -12.194], [-15.058, 1.669, -12.151], [-6.644, 1.68, -12.067], [-10.833, 1.663, -12.009], [-17.308, 0.118, -11.985], [-4.538, 0.076, -11.779], [-12.945, 0.094, -11.72], [-8.734, 0.093, -11.693], [-2.182, 3.062, -9.961], [-17.424, 4.618, -9.882], [-15.227, 3.097, -9.896], [-6.564, 3.087, -9.818], [-10.877, 3.112, -9.792], [-4.37, 4.578, -9.746], [-13.056, 4.611, -9.686], [-8.712, 4.621, -9.653], [-2.158, 1.577, -7.698], [-15.279, 1.568, -7.679], [-0.008, 6.135, -7.654], [-6.515, 1.546, -7.638], [-10.898, 1.552, -7.628], [-4.326, 6.17, -7.606], [-13.095, 0.049, -7.57], [-8.709, 0.054, -7.55], [-13.075, 4.62, -5.448], [-15.254, 3.076, -5.448], [-8.716, 4.62, -5.448], [-10.896, 3.076, -5.448], [-4.358, 4.62, -5.448], [-6.537, 3.076, -5.448], [0.0, 4.62, -5.448], [-2.179, 3.076, -5.448], [-13.075, 0.0, -3.269], [-15.254, 1.532, -3.269], [-8.716, 0.0, -3.269], [-10.896, 1.532, -3.269], [-4.358, 0.0, -3.269], [-6.537, 1.532, -3.269], [0.0, 0.0, -3.269], [-2.179, 1.532, -3.269], [-13.075, 4.62, -1.09], [-15.254, 3.076, -1.09], [-8.716, 4.62, -1.09], [-10.896, 3.076, -1.09], [-4.358, 4.62, -1.09], [-6.537, 3.076, -1.09], [0.0, 4.62, -1.09], [-2.179, 3.076, -1.09], [-13.075, 0.0, 1.09], [-15.254, 1.532, 1.09], [-8.716, 0.0, 1.09], [-10.896, 1.532, 1.09], [-4.358, 0.0, 1.09], [-6.537, 1.532, 1.09], [0.0, 0.0, 1.09], [-2.179, 1.532, 1.09], [-13.075, 4.62, 3.269], [-15.254, 3.076, 3.269], [-8.716, 4.62, 3.269], [-10.896, 3.076, 3.269], [-4.358, 4.62, 3.269], [-6.537, 3.076, 3.269], [0.0, 4.62, 3.269], [-2.179, 3.076, 3.269], [-13.075, 0.0, 5.448], [-15.254, 1.532, 5.448], [-8.716, 0.0, 5.448], [-10.896, 1.532, 5.448], [-4.358, 0.0, 5.448], [-6.537, 1.532, 5.448], [0.0, 0.0, 5.448], [-2.179, 1.532, 5.448], [-8.705, 4.541, 7.533], [-13.067, 4.534, 7.541], [-2.199, 3.128, 7.587], [-4.388, 4.611, 7.606], [-17.43, 4.628, 7.658], [-10.88, 3.028, 7.663], [-6.531, 3.032, 7.663], [-15.264, 3.037, 7.694], [-12.991, 0.033, 9.563], [-8.72, 6.143, 9.589], [-4.419, 6.085, 9.781], [-0.103, 0.084, 9.784], [-2.278, 1.721, 9.835], [-6.565, 1.554, 9.896], [-10.835, 1.571, 9.9], [-15.191, 1.55, 9.943], [-1.457, 5.157, 11.772], [-15.985, 4.75, 11.861], [-12.513, 4.846, 11.872], [-8.736, 4.806, 11.916], [-4.63, 4.594, 12.154], [-2.385, 2.944, 12.168], [-4.174, 1.424, 12.224], [-7.089, 1.866, 12.628], [-14.332, 1.825, 12.652], [-10.655, 1.692, 12.753], [-0.35, 1.674, 12.925], [-10.652, 4.144, 13.597], [-2.36, 0.352, 13.656], [-6.945, 4.098, 13.68], [-14.223, 4.1, 13.703], [-0.365, 4.143, 13.737], [-8.705, 0.421, 13.766], [-12.59, 0.421, 13.756], [-15.947, 0.34, 13.796], [-5.444, 0.342, 13.877], [-8.853, 2.757, 14.693], [-2.238, 2.736, 14.717], [-12.425, 2.723, 14.698], [-16.019, 2.722, 14.769], [-5.428, 2.623, 14.892], [-10.661, 5.908, 15.325], [-0.414, 5.886, 15.409], [-3.776, 5.631, 15.502], [-7.163, 5.797, 15.572], [-14.235, 5.853, 15.528], [-10.658, 3.561, 16.408], [-3.756, 3.432, 16.546], [-7.163, 3.49, 16.54], [-14.226, 3.513, 16.452], [-0.425, 3.512, 16.501], [-2.148, 1.016, 16.564], [-8.937, 1.056, 16.553], [-12.41, 1.043, 16.528], [-16.067, 1.026, 16.566], [-5.394, 0.974, 16.696], [-2.071, 4.879, 17.687], [-5.46, 4.824, 17.747], [-8.934, 4.88, 17.592], [-12.434, 4.849, 17.538], [-16.052, 4.821, 17.549], [-0.374, 1.79, 18.246], [-3.757, 1.795, 18.412], [-7.188, 1.775, 18.313], [-10.674, 1.818, 18.196], [-14.244, 1.753, 18.2], [-0.346, 4.07, 19.347], [-3.737, 4.082, 19.451], [-7.242, 4.081, 19.389], [-10.667, 4.096, 19.255], [-14.245, 4.096, 19.204], [-2.029, 0.418, 19.454], [-5.486, 0.414, 19.504], [-8.957, 0.439, 19.373], [-12.431, 0.443, 19.286], [-16.047, 0.422, 19.322], [-2.012, 2.698, 20.563], [-5.503, 2.727, 20.569], [-8.977, 2.71, 20.457], [-12.463, 2.761, 20.29], [-15.99, 2.726, 20.339], [-0.292, 5.784, 21.109], [-3.749, 5.806, 21.238], [-7.25, 5.804, 21.163], [-10.706, 5.822, 21.021], [-14.233, 5.859, 20.933]]}, "structure_relaxed_in_r2scan": {"lattice_angstrom": [[0.0, 6.152, 0.0], [-17.433, 0.0, 0.0], [5.141, 0.95, 40.925]], "species": ["Rh", "Rh", "Rh", "Rh", "Rh", "Rh", "Rh", "Rh", "Rh", "Rh", "Ge", "Ge", "Ge", "Ge", "Ge", "Ge", "Ge", "Ge", "Ge", "Ge", "Rh", "Rh", "Rh", "Rh", "Rh", "Rh", "Rh", "Rh", "Rh", "Rh", "Al", "Al", "Al", "Al", "Al", "Sb", "Sb", "Sb", "Sb", "Sb", "Sb", "Sb", "Sb", "Sb", "Ga", "Ga", "Ga", "Ga", "Al", "Sb", "Al", "Al", "Al", "Sb", "Sb", "Sb", "Sb", "Sb", "Ga", "Sb", "Sb", "Ga", "Ga", "Ga", "Sb", "Al", "Sb", "Al", "Sb", "Al", "Sb", "Al", "Ga", "Sb", "Ga", "Sb", "Ga", "Sb", "Ga", "Sb", "Sb", "Al", "Sb", "Al", "Sb", "Al", "Sb", "Al", "Ga", "Sb", "Ga", "Sb", "Ga", "Sb", "Ga", "Sb", "Sb", "Al", "Sb", "Al", "Sb", "Al", "Sb", "Al", "Ga", "Sb", "Ga", "Sb", "Ga", "Sb", "Ga", "Sb", "Sb", "Sb", "Al", "Sb", "Sb", "Al", "Al", "Al", "Ga", "Ga", "Ga", "Ga", "Sb", "Sb", "Sb", "Sb", "Ge", "Sb", "Sb", "Sb", "Sb", "Rh", "Al", "Al", "Al", "Al", "Al", "Rh", "Rh", "Rh", "Rh", "Rh", "Rh", "Rh", "Rh", "Rh", "Ge", "Ge", "Ge", "Ge", "Ge", "Ge", "Ge", "Ge", "Ge", "Ge", "Rh", "Rh", "Rh", "Rh", "Rh", "Rh", "Rh", "Rh", "Rh", "Rh", "Ge", "Ge", "Ge", "Ge", "Ge", "Ge", "Ge", "Ge", "Ge", "Ge", "Rh", "Rh", "Rh", "Rh", "Rh", "Rh", "Rh", "Rh", "Rh", "Rh", "Ge", "Ge", "Ge", "Ge", "Ge", "Ge", "Ge", "Ge", "Ge", "Ge"], "cartesian_positions_angstrom": [[-1.926, 2.563, -18.982], [-15.889, 2.553, -18.864], [-5.372, 2.523, -18.763], [-12.429, 2.533, -18.716], [-0.172, 0.117, -18.83], [-8.872, 2.518, -18.673], [-3.677, 0.091, -18.781], [-14.142, 0.067, -18.671], [-7.118, 0.04, -18.595], [-10.658, 0.067, -18.58], [-3.61, 3.954, -17.842], [-0.223, 3.978, -17.906], [-14.199, 3.89, -17.65], [-10.661, 3.878, -17.62], [-7.076, 3.836, -17.556], [-1.928, 0.927, -17.18], [-15.94, 0.899, -17.03], [-12.449, 0.871, -16.864], [-5.303, 0.866, -16.909], [-8.866, 0.846, -16.827], [-1.888, 3.206, -16.19], [-16.123, 3.227, -16.071], [-5.078, 3.161, -15.955], [-0.3, 5.642, -15.976], [-12.44, 3.182, -15.914], [-8.929, 3.162, -15.888], [-3.477, 5.623, -15.932], [-14.277, 5.635, -15.851], [-7.044, 5.615, -15.797], [-10.678, 5.625, -15.774], [-0.292, 1.715, -15.078], [-6.993, 1.893, -14.933], [-14.337, 1.864, -14.964], [-10.699, 1.799, -14.806], [-3.379, 1.711, -14.873], [-5.198, 4.922, -14.085], [-16.051, 4.873, -14.074], [-8.853, 4.93, -14.045], [-12.518, 4.94, -14.054], [-1.884, 4.674, -14.077], [-2.288, 1.502, -12.188], [-15.012, 1.71, -12.15], [-6.649, 1.684, -12.082], [-10.828, 1.668, -12.013], [-17.255, 0.201, -11.941], [-4.545, 0.082, -11.757], [-12.939, 0.111, -11.7], [-8.729, 0.11, -11.683], [-2.181, 3.07, -9.963], [-17.421, 4.637, -9.873], [-15.222, 3.107, -9.868], [-6.566, 3.07, -9.804], [-10.874, 3.102, -9.774], [-4.381, 4.575, -9.735], [-13.045, 4.617, -9.683], [-8.71, 4.62, -9.664], [-2.16, 1.572, -7.696], [-15.274, 1.554, -7.667], [-0.01, 6.145, -7.647], [-6.522, 1.527, -7.626], [-10.893, 1.537, -7.616], [-4.328, 6.167, -7.605], [-13.086, 0.042, -7.57], [-8.709, 0.036, -7.556], [-13.075, 4.62, -5.448], [-15.254, 3.076, -5.448], [-8.716, 4.62, -5.448], [-10.896, 3.076, -5.448], [-4.358, 4.62, -5.448], [-6.537, 3.076, -5.448], [0.0, 4.62, -5.448], [-2.179, 3.076, -5.448], [-13.075, 0.0, -3.269], [-15.254, 1.532, -3.269], [-8.716, 0.0, -3.269], [-10.896, 1.532, -3.269], [-4.358, 0.0, -3.269], [-6.537, 1.532, -3.269], [0.0, 0.0, -3.269], [-2.179, 1.532, -3.269], [-13.075, 4.62, -1.09], [-15.254, 3.076, -1.09], [-8.716, 4.62, -1.09], [-10.896, 3.076, -1.09], [-4.358, 4.62, -1.09], [-6.537, 3.076, -1.09], [0.0, 4.62, -1.09], [-2.179, 3.076, -1.09], [-13.075, 0.0, 1.09], [-15.254, 1.532, 1.09], [-8.716, 0.0, 1.09], [-10.896, 1.532, 1.09], [-4.358, 0.0, 1.09], [-6.537, 1.532, 1.09], [0.0, 0.0, 1.09], [-2.179, 1.532, 1.09], [-13.075, 4.62, 3.269], [-15.254, 3.076, 3.269], [-8.716, 4.62, 3.269], [-10.896, 3.076, 3.269], [-4.358, 4.62, 3.269], [-6.537, 3.076, 3.269], [0.0, 4.62, 3.269], [-2.179, 3.076, 3.269], [-13.075, 0.0, 5.448], [-15.254, 1.532, 5.448], [-8.716, 0.0, 5.448], [-10.896, 1.532, 5.448], [-4.358, 0.0, 5.448], [-6.537, 1.532, 5.448], [0.0, 0.0, 5.448], [-2.179, 1.532, 5.448], [-8.713, 4.544, 7.525], [-13.07, 4.55, 7.547], [-2.207, 3.136, 7.584], [-4.392, 4.627, 7.603], [-17.432, 4.64, 7.658], [-10.886, 3.03, 7.655], [-6.53, 3.041, 7.652], [-15.262, 3.037, 7.688], [-12.996, 0.043, 9.571], [-8.743, 6.148, 9.571], [-4.423, 6.077, 9.794], [-0.103, 0.08, 9.815], [-2.275, 1.741, 9.84], [-6.585, 1.546, 9.88], [-10.846, 1.573, 9.905], [-15.196, 1.558, 9.956], [-1.474, 5.154, 11.797], [-16.029, 4.711, 11.886], [-12.509, 4.836, 11.87], [-8.73, 4.822, 11.897], [-4.66, 4.633, 12.188], [-2.37, 2.941, 12.194], [-4.136, 1.382, 12.187], [-7.076, 1.882, 12.613], [-14.325, 1.835, 12.657], [-10.648, 1.73, 12.754], [-0.353, 1.656, 12.99], [-10.639, 4.148, 13.575], [-2.372, 0.341, 13.682], [-6.96, 4.118, 13.679], [-14.221, 4.111, 13.687], [-0.357, 4.101, 13.739], [-8.689, 0.425, 13.769], [-12.567, 0.416, 13.772], [-15.92, 0.321, 13.827], [-5.42, 0.392, 13.917], [-8.842, 2.755, 14.691], [-2.266, 2.74, 14.73], [-12.427, 2.725, 14.688], [-15.992, 2.713, 14.786], [-5.449, 2.645, 14.906], [-10.651, 5.899, 15.359], [-0.408, 5.874, 15.426], [-3.786, 5.636, 15.532], [-7.154, 5.785, 15.586], [-14.206, 5.852, 15.559], [-10.663, 3.56, 16.386], [-3.79, 3.431, 16.552], [-7.156, 3.484, 16.555], [-14.204, 3.497, 16.448], [-0.391, 3.499, 16.487], [-2.152, 1.021, 16.578], [-8.924, 1.073, 16.551], [-12.4, 1.066, 16.541], [-16.036, 1.018, 16.585], [-5.413, 0.991, 16.72], [-2.059, 4.87, 17.66], [-5.472, 4.841, 17.758], [-8.929, 4.894, 17.577], [-12.425, 4.852, 17.555], [-16.039, 4.82, 17.563], [-0.357, 1.8, 18.255], [-3.759, 1.796, 18.446], [-7.201, 1.786, 18.353], [-10.661, 1.843, 18.202], [-14.237, 1.759, 18.242], [-0.34, 4.075, 19.33], [-3.719, 4.089, 19.435], [-7.27, 4.09, 19.385], [-10.652, 4.114, 19.246], [-14.231, 4.118, 19.196], [-2.015, 0.406, 19.456], [-5.493, 0.397, 19.531], [-8.972, 0.433, 19.387], [-12.402, 0.448, 19.3], [-16.048, 0.414, 19.345], [-2.004, 2.682, 20.533], [-5.508, 2.734, 20.524], [-8.991, 2.698, 20.448], [-12.45, 2.762, 20.281], [-15.978, 2.727, 20.322], [-0.29, 5.786, 21.111], [-3.746, 5.808, 21.233], [-7.258, 5.806, 21.169], [-10.707, 5.823, 21.045], [-14.216, 5.865, 20.941]]}}, {"contact_face": "(110)", "contact_strains_percent": [-0.4, -4.2], "area_angstrom2": 80.4, "formula": "Al18Ga18Ge36Rh41Sb32", "electron_barrier_eV": 0.61, "hole_barrier_eV": 0.24, "interface_energy_J_per_m2": 0.51, "k_mesh": [4, 2, 1], "largest_force_eV_per_angstrom": 0.074, "relaxation_settled": true, "thickest_mixed_layer_angstrom": 1.3, "contact_atoms": 77, "contact_atoms_over_3.6_angstrom_from_the_semiconductors": 44, "structure_from_the_learned_potential": {"lattice_angstrom": [[0.0, 6.152, 0.0], [-13.075, 0.0, 0.0], [2.153, -2.724, 38.019]], "species": ["Rh", "Rh", "Rh", "Rh", "Ge", "Ge", "Ge", "Ge", "Rh", "Rh", "Rh", "Rh", "Ge", "Ge", "Ge", "Ge", "Rh", "Rh", "Rh", "Rh", "Ga", "Ga", "Ga", "Sb", "Al", "Rh", "Al", "Sb", "Al", "Sb", "Sb", "Sb", "Ga", "Sb", "Sb", "Ga", "Ga", "Sb", "Al", "Sb", "Al", "Sb", "Al", "Ga", "Sb", "Ga", "Sb", "Ga", "Sb", "Sb", "Al", "Sb", "Al", "Sb", "Al", "Ga", "Sb", "Ga", "Sb", "Ga", "Sb", "Sb", "Al", "Sb", "Al", "Sb", "Al", "Ga", "Sb", "Ga", "Sb", "Ga", "Sb", "Al", "Sb", "Al", "Sb", "Sb", "Al", "Ga", "Sb", "Sb", "Sb", "Ga", "Ga", "Al", "Al", "Sb", "Al", "Rh", "Rh", "Rh", "Rh", "Ge", "Ge", "Ge", "Ge", "Rh", "Rh", "Rh", "Rh", "Ge", "Ge", "Ge", "Ge", "Rh", "Rh", "Rh", "Rh", "Ge", "Ge", "Ge", "Ge", "Rh", "Rh", "Rh", "Rh", "Ge", "Ge", "Ge", "Ge", "Rh", "Rh", "Rh", "Rh", "Ge", "Ge", "Ge", "Ge", "Rh", "Rh", "Rh", "Rh", "Ge", "Ge", "Ge", "Ge", "Rh", "Rh", "Rh", "Rh", "Ge", "Ge", "Ge", "Ge"], "cartesian_positions_angstrom": [[-3.908, 5.714, -15.258], [-7.236, 2.619, -15.249], [-10.403, 5.69, -15.163], [-0.658, 2.667, -15.194], [-1.519, 0.383, -14.825], [-8.098, 0.33, -14.646], [-11.931, 1.249, -14.282], [-5.438, 1.262, -14.237], [-3.11, 2.05, -13.862], [-12.808, 5.114, -13.774], [-6.29, 5.083, -13.761], [-9.585, 2.078, -13.735], [-4.059, 4.269, -13.266], [-10.583, 4.322, -13.076], [-7.713, 3.347, -12.82], [-1.225, 3.353, -12.772], [-2.212, 5.662, -12.658], [-8.663, 5.599, -12.275], [-12.024, 2.554, -12.137], [-5.472, 2.616, -12.07], [-0.079, 0.354, -11.592], [-6.365, 0.294, -11.588], [-10.191, 1.075, -11.538], [-3.282, 1.376, -11.289], [-2.558, 4.419, -10.614], [-1.158, 2.505, -10.305], [-6.731, 2.837, -9.93], [-8.88, 4.477, -9.883], [-11.152, 2.989, -9.835], [-5.009, 4.878, -9.763], [-13.038, 4.815, -9.528], [-2.126, 1.737, -7.818], [-8.726, 6.049, -7.692], [-6.595, 1.513, -7.619], [-10.87, 1.514, -7.621], [-4.317, 0.124, -7.562], [-0.058, 0.179, -7.39], [-8.716, 4.62, -5.448], [-10.896, 3.076, -5.448], [-4.358, 4.62, -5.448], [-6.537, 3.076, -5.448], [0.0, 4.62, -5.448], [-2.179, 3.076, -5.448], [-8.716, 0.0, -3.269], [-10.896, 1.532, -3.269], [-4.358, 0.0, -3.269], [-6.537, 1.532, -3.269], [0.0, 0.0, -3.269], [-2.179, 1.532, -3.269], [-8.716, 4.62, -1.09], [-10.896, 3.076, -1.09], [-4.358, 4.62, -1.09], [-6.537, 3.076, -1.09], [0.0, 4.62, -1.09], [-2.179, 3.076, -1.09], [-8.716, 0.0, 1.09], [-10.896, 1.532, 1.09], [-4.358, 0.0, 1.09], [-6.537, 1.532, 1.09], [0.0, 0.0, 1.09], [-2.179, 1.532, 1.09], [-8.716, 4.62, 3.269], [-10.896, 3.076, 3.269], [-4.358, 4.62, 3.269], [-6.537, 3.076, 3.269], [0.0, 4.62, 3.269], [-2.179, 3.076, 3.269], [-8.716, 0.0, 5.448], [-10.896, 1.532, 5.448], [-4.358, 0.0, 5.448], [-6.537, 1.532, 5.448], [0.0, 0.0, 5.448], [-2.179, 1.532, 5.448], [-6.554, 3.2, 7.523], [-4.328, 4.655, 7.588], [-2.16, 3.082, 7.603], [-13.057, 4.561, 7.637], [-8.754, 4.658, 7.709], [-10.898, 2.989, 7.705], [-4.378, 0.256, 9.612], [-6.58, 1.727, 9.714], [-10.981, 1.364, 9.894], [-2.009, 1.572, 9.866], [-0.073, 5.886, 9.973], [-8.646, 6.118, 10.044], [-0.441, 3.461, 11.374], [-6.855, 3.762, 11.514], [-3.958, 4.662, 11.53], [-10.402, 4.507, 11.948], [-1.575, 5.536, 12.073], [-4.948, 2.375, 12.238], [-11.439, 2.398, 12.266], [-8.245, 5.49, 12.402], [-2.607, 1.706, 12.794], [-9.159, 1.619, 12.889], [-6.36, 0.664, 13.17], [-12.915, 0.643, 13.18], [-4.014, 6.11, 13.727], [-0.754, 2.989, 13.769], [-7.342, 2.972, 13.808], [-10.64, 6.092, 13.852], [-4.963, 3.734, 14.295], [-11.521, 3.764, 14.363], [-2.201, 4.751, 14.586], [-8.807, 4.701, 14.743], [-6.45, 5.465, 15.207], [-3.126, 2.428, 15.242], [-9.682, 2.403, 15.278], [-12.979, 5.483, 15.308], [-0.791, 1.622, 15.838], [-7.332, 1.611, 15.872], [-4.613, 0.671, 16.166], [-11.145, 0.686, 16.232], [-5.488, 2.987, 16.719], [-12.033, 2.993, 16.747], [-2.281, 6.05, 16.728], [-8.782, 6.054, 16.8], [-3.133, 3.74, 17.331], [-9.663, 3.735, 17.361], [-0.426, 4.724, 17.685], [-6.93, 4.716, 17.696], [-1.287, 2.404, 18.258], [-7.809, 2.405, 18.283], [-11.124, 5.483, 18.282], [-4.587, 5.483, 18.264], [-11.998, 1.65, 18.823], [-5.459, 1.651, 18.831], [-2.736, 0.645, 19.199], [-9.271, 0.658, 19.231], [-3.609, 2.976, 19.763], [-10.148, 2.99, 19.76], [-0.381, 6.062, 19.764], [-6.91, 6.057, 19.793], [-1.267, 3.759, 20.334], [-7.802, 3.74, 20.387], [-11.585, 4.764, 20.694], [-5.054, 4.72, 20.685], [-12.478, 2.419, 21.208], [-5.939, 2.417, 21.274], [-9.236, 5.477, 21.342], [-2.706, 5.48, 21.338], [-10.107, 1.671, 21.855], [-3.601, 1.636, 21.847], [-0.852, 0.719, 22.132], [-7.402, 0.696, 22.202]]}, "structure_relaxed_in_r2scan": {"lattice_angstrom": [[0.0, 6.152, 0.0], [-13.075, 0.0, 0.0], [1.97, -2.76, 37.921]], "species": ["Rh", "Rh", "Rh", "Rh", "Ge", "Ge", "Ge", "Ge", "Rh", "Rh", "Rh", "Rh", "Ge", "Ge", "Ge", "Ge", "Rh", "Rh", "Rh", "Rh", "Ga", "Ga", "Ga", "Sb", "Al", "Rh", "Al", "Sb", "Al", "Sb", "Sb", "Sb", "Ga", "Sb", "Sb", "Ga", "Ga", "Sb", "Al", "Sb", "Al", "Sb", "Al", "Ga", "Sb", "Ga", "Sb", "Ga", "Sb", "Sb", "Al", "Sb", "Al", "Sb", "Al", "Ga", "Sb", "Ga", "Sb", "Ga", "Sb", "Sb", "Al", "Sb", "Al", "Sb", "Al", "Ga", "Sb", "Ga", "Sb", "Ga", "Sb", "Al", "Sb", "Al", "Sb", "Sb", "Al", "Ga", "Sb", "Sb", "Sb", "Ga", "Ga", "Al", "Al", "Sb", "Al", "Rh", "Rh", "Rh", "Rh", "Ge", "Ge", "Ge", "Ge", "Rh", "Rh", "Rh", "Rh", "Ge", "Ge", "Ge", "Ge", "Rh", "Rh", "Rh", "Rh", "Ge", "Ge", "Ge", "Ge", "Rh", "Rh", "Rh", "Rh", "Ge", "Ge", "Ge", "Ge", "Rh", "Rh", "Rh", "Rh", "Ge", "Ge", "Ge", "Ge", "Rh", "Rh", "Rh", "Rh", "Ge", "Ge", "Ge", "Ge", "Rh", "Rh", "Rh", "Rh", "Ge", "Ge", "Ge", "Ge"], "cartesian_positions_angstrom": [[-3.868, 5.77, -15.266], [-7.2, 2.66, -15.209], [-10.358, 5.754, -15.138], [-0.614, 2.713, -15.182], [-1.495, 0.448, -14.839], [-8.061, 0.393, -14.629], [-11.92, 1.267, -14.276], [-5.434, 1.267, -14.233], [-3.118, 2.07, -13.828], [-12.794, 5.13, -13.769], [-6.27, 5.093, -13.757], [-9.594, 2.09, -13.712], [-4.05, 4.286, -13.302], [-10.559, 4.317, -13.11], [-7.712, 3.357, -12.802], [-1.235, 3.384, -12.784], [-2.225, 5.676, -12.698], [-8.664, 5.619, -12.288], [-12.046, 2.59, -12.135], [-5.469, 2.656, -12.049], [-0.104, 0.372, -11.608], [-6.345, 0.29, -11.6], [-10.212, 1.08, -11.545], [-3.273, 1.371, -11.282], [-2.52, 4.441, -10.628], [-1.134, 2.497, -10.279], [-6.792, 2.788, -9.952], [-8.898, 4.492, -9.896], [-11.158, 3.005, -9.85], [-5.012, 4.799, -9.831], [-13.06, 4.833, -9.538], [-2.147, 1.715, -7.825], [-8.745, 6.045, -7.68], [-6.606, 1.486, -7.634], [-10.876, 1.523, -7.632], [-4.333, 0.079, -7.586], [-0.053, 0.172, -7.393], [-8.716, 4.62, -5.448], [-10.896, 3.076, -5.448], [-4.358, 4.62, -5.448], [-6.537, 3.076, -5.448], [0.0, 4.62, -5.448], [-2.179, 3.076, -5.448], [-8.716, 0.0, -3.269], [-10.896, 1.532, -3.269], [-4.358, 0.0, -3.269], [-6.537, 1.532, -3.269], [0.0, 0.0, -3.269], [-2.179, 1.532, -3.269], [-8.716, 4.62, -1.09], [-10.896, 3.076, -1.09], [-4.358, 4.62, -1.09], [-6.537, 3.076, -1.09], [0.0, 4.62, -1.09], [-2.179, 3.076, -1.09], [-8.716, 0.0, 1.09], [-10.896, 1.532, 1.09], [-4.358, 0.0, 1.09], [-6.537, 1.532, 1.09], [0.0, 0.0, 1.09], [-2.179, 1.532, 1.09], [-8.716, 4.62, 3.269], [-10.896, 3.076, 3.269], [-4.358, 4.62, 3.269], [-6.537, 3.076, 3.269], [0.0, 4.62, 3.269], [-2.179, 3.076, 3.269], [-8.716, 0.0, 5.448], [-10.896, 1.532, 5.448], [-4.358, 0.0, 5.448], [-6.537, 1.532, 5.448], [0.0, 0.0, 5.448], [-2.179, 1.532, 5.448], [-6.517, 3.203, 7.526], [-4.297, 4.678, 7.603], [-2.128, 3.081, 7.602], [-13.015, 4.563, 7.638], [-8.722, 4.677, 7.715], [-10.857, 2.98, 7.716], [-4.358, 0.276, 9.647], [-6.536, 1.778, 9.743], [-10.918, 1.355, 9.926], [-1.954, 1.56, 9.901], [-0.027, 5.861, 9.996], [-8.551, 6.081, 10.097], [-0.399, 3.45, 11.396], [-6.768, 3.844, 11.525], [-3.913, 4.686, 11.557], [-10.389, 4.539, 11.938], [-1.511, 5.54, 12.052], [-4.914, 2.357, 12.224], [-11.374, 2.405, 12.29], [-8.213, 5.483, 12.465], [-2.583, 1.755, 12.823], [-9.114, 1.611, 12.899], [-6.313, 0.682, 13.201], [-12.889, 0.657, 13.215], [-3.956, 6.111, 13.767], [-0.699, 3.016, 13.793], [-7.303, 2.968, 13.795], [-10.623, 6.093, 13.87], [-4.946, 3.759, 14.281], [-11.482, 3.804, 14.376], [-2.214, 4.706, 14.655], [-8.794, 4.67, 14.791], [-6.457, 5.445, 15.202], [-3.113, 2.409, 15.218], [-9.676, 2.383, 15.247], [-12.991, 5.478, 15.33], [-0.793, 1.611, 15.852], [-7.306, 1.59, 15.857], [-4.637, 0.684, 16.171], [-11.144, 0.703, 16.238], [-5.474, 2.991, 16.71], [-12.045, 3.003, 16.723], [-2.307, 6.071, 16.729], [-8.793, 6.073, 16.815], [-3.123, 3.74, 17.307], [-9.661, 3.745, 17.329], [-0.471, 4.71, 17.694], [-6.952, 4.683, 17.675], [-1.291, 2.388, 18.269], [-7.816, 2.387, 18.259], [-11.166, 5.469, 18.249], [-4.622, 5.458, 18.243], [-12.012, 1.629, 18.784], [-5.466, 1.635, 18.806], [-2.8, 0.663, 19.174], [-9.327, 0.67, 19.208], [-3.635, 2.996, 19.755], [-10.182, 3.002, 19.713], [-0.439, 6.083, 19.754], [-6.98, 6.069, 19.735], [-1.32, 3.811, 20.283], [-7.846, 3.761, 20.327], [-11.656, 4.733, 20.638], [-5.155, 4.692, 20.644], [-12.558, 2.404, 21.14], [-6.012, 2.396, 21.244], [-9.323, 5.455, 21.295], [-2.816, 5.467, 21.298], [-10.193, 1.636, 21.771], [-3.701, 1.586, 21.765], [-0.978, 0.744, 22.081], [-7.53, 0.72, 22.145]]}}, {"contact_face": "(011)", "contact_strains_percent": [4.2, -5.7], "area_angstrom2": 80.4, "formula": "Al21Ga19Ge31Rh40Sb41", "electron_barrier_eV": 0.5, "hole_barrier_eV": 0.35, "interface_energy_J_per_m2": 0.37, "k_mesh": [4, 4, 1], "largest_force_eV_per_angstrom": 0.083, "relaxation_settled": true, "thickest_mixed_layer_angstrom": 1.0, "contact_atoms": 71, "contact_atoms_over_3.6_angstrom_from_the_semiconductors": 41, "structure_from_the_learned_potential": {"lattice_angstrom": [[4.358, 6.152, 0.0], [-8.716, 6.152, 0.0], [0.678, -2.019, 41.994]], "species": ["Rh", "Rh", "Rh", "Rh", "Rh", "Rh", "Rh", "Rh", "Ge", "Ge", "Ge", "Ge", "Ge", "Ge", "Ge", "Ge", "Rh", "Rh", "Rh", "Rh", "Rh", "Rh", "Rh", "Rh", "Al", "Sb", "Al", "Sb", "Al", "Ga", "Sb", "Sb", "Sb", "Ga", "Sb", "Ga", "Sb", "Ga", "Al", "Sb", "Al", "Sb", "Sb", "Al", "Sb", "Ga", "Sb", "Ga", "Sb", "Ga", "Sb", "Al", "Sb", "Al", "Sb", "Al", "Ga", "Sb", "Ga", "Sb", "Ga", "Sb", "Sb", "Al", "Sb", "Al", "Sb", "Al", "Ga", "Sb", "Ga", "Sb", "Ga", "Sb", "Sb", "Al", "Sb", "Al", "Sb", "Al", "Ga", "Sb", "Ga", "Sb", "Ga", "Sb", "Sb", "Al", "Al", "Sb", "Sb", "Al", "Ga", "Sb", "Sb", "Ga", "Ga", "Sb", "Sb", "Al", "Sb", "Sb", "Sb", "Al", "Rh", "Rh", "Rh", "Rh", "Rh", "Rh", "Rh", "Rh", "Ge", "Ge", "Al", "Ge", "Ge", "Ge", "Ge", "Ge", "Rh", "Rh", "Rh", "Rh", "Rh", "Rh", "Rh", "Rh", "Ge", "Ge", "Ge", "Ge", "Ge", "Ge", "Ge", "Ge", "Rh", "Rh", "Rh", "Rh", "Rh", "Rh", "Rh", "Rh", "Ge", "Ge", "Ge", "Ge", "Ge", "Ge", "Ge", "Ge"], "cartesian_positions_angstrom": [[-5.191, 7.932, -19.325], [-0.786, 4.867, -19.325], [-0.797, 9.487, -19.3], [3.569, 6.374, -19.241], [-3.281, 10.596, -19.04], [1.09, 2.907, -19.024], [-3.259, 6.077, -19.02], [1.138, 7.54, -19.002], [-2.861, 3.771, -18.409], [-1.129, 7.118, -18.284], [-7.241, 6.777, -18.188], [-5.523, 10.146, -18.135], [-2.047, 9.679, -17.138], [-0.193, 3.831, -17.114], [-4.674, 7.046, -17.046], [2.438, 6.525, -17.027], [-4.268, 4.628, -16.553], [-2.344, 2.668, -16.301], [0.12, 6.158, -16.278], [-2.369, 7.334, -16.203], [0.154, 1.553, -16.198], [-4.229, 9.295, -16.024], [-6.615, 5.828, -15.98], [2.056, 4.28, -15.954], [-0.25, 8.464, -15.503], [-2.152, 5.046, -15.056], [-6.306, 8.133, -15.009], [-4.519, 11.597, -14.722], [-0.993, 2.542, -14.261], [-2.777, 8.669, -14.148], [-5.287, 4.61, -14.05], [0.564, 4.79, -13.927], [-6.509, 7.778, -12.184], [0.022, 0.074, -12.039], [-2.072, 1.733, -11.939], [-4.534, 6.033, -11.864], [-2.3, 7.487, -11.862], [0.128, 6.346, -11.856], [-6.528, 9.225, -9.92], [-4.354, 10.767, -9.895], [-2.245, 9.153, -9.783], [0.076, 4.7, -9.761], [-4.416, 4.511, -9.731], [-2.106, 3.188, -9.746], [-6.541, 7.722, -7.684], [-4.34, 12.292, -7.664], [-2.141, 1.562, -7.629], [-4.401, 6.142, -7.617], [-2.207, 7.657, -7.597], [0.028, 6.198, -7.58], [-4.358, 4.62, -5.448], [-2.179, 9.228, -5.448], [-4.358, 10.772, -5.448], [2.179, 3.076, -5.448], [0.0, 4.62, -5.448], [-2.179, 3.076, -5.448], [-4.358, 6.152, -3.269], [-2.179, 7.684, -3.269], [4.358, 6.152, -3.269], [-6.537, 7.684, -3.269], [0.0, 6.152, -3.269], [2.179, 7.684, -3.269], [-4.358, 4.62, -1.09], [-2.179, 9.228, -1.09], [-4.358, 10.772, -1.09], [2.179, 3.076, -1.09], [0.0, 4.62, -1.09], [-2.179, 3.076, -1.09], [-4.358, 6.152, 1.09], [-2.179, 7.684, 1.09], [4.358, 6.152, 1.09], [-6.537, 7.684, 1.09], [0.0, 6.152, 1.09], [2.179, 7.684, 1.09], [-4.358, 4.62, 3.269], [-2.179, 9.228, 3.269], [-4.358, 10.772, 3.269], [2.179, 3.076, 3.269], [0.0, 4.62, 3.269], [-2.179, 3.076, 3.269], [-4.358, 6.152, 5.448], [-2.179, 7.684, 5.448], [4.358, 6.152, 5.448], [-6.537, 7.684, 5.448], [0.0, 6.152, 5.448], [2.179, 7.684, 5.448], [0.03, 4.501, 7.486], [-2.23, 3.156, 7.534], [-2.118, 9.334, 7.567], [-4.399, 10.662, 7.628], [-4.341, 4.77, 7.751], [-6.554, 9.055, 7.771], [-0.062, 6.244, 9.409], [2.198, 7.557, 9.491], [-2.08, 7.893, 9.784], [-4.395, 12.109, 9.848], [-4.317, 6.393, 9.993], [-6.698, 7.677, 10.151], [-0.248, 4.747, 11.543], [-1.765, 2.504, 11.791], [-5.03, 11.284, 12.459], [-3.696, 5.585, 12.526], [-0.945, 8.35, 12.544], [0.979, 2.421, 12.718], [1.289, 4.843, 13.61], [-3.105, 3.259, 13.63], [-1.25, 5.909, 13.675], [-7.414, 6.344, 13.775], [-3.163, 7.899, 13.789], [-1.154, 1.315, 13.792], [-5.615, 8.997, 13.902], [-5.578, 4.351, 14.002], [0.873, 7.067, 14.575], [-0.801, 3.639, 14.612], [-3.567, 10.201, 14.655], [-5.179, 6.726, 14.663], [1.847, 3.741, 15.778], [-2.528, 6.82, 15.807], [0.103, 0.339, 15.833], [-4.288, 3.423, 15.849], [2.147, 6.087, 16.518], [-2.172, 4.528, 16.529], [-2.216, 9.176, 16.581], [-6.515, 7.634, 16.612], [-0.286, 7.237, 16.807], [-0.272, 2.614, 16.816], [-4.617, 5.704, 16.855], [-4.647, 10.346, 16.899], [0.099, 4.948, 17.678], [-4.232, 8.045, 17.684], [-2.549, 2.202, 17.677], [-6.904, 5.306, 17.679], [2.802, 5.231, 18.804], [-1.523, 8.286, 18.796], [1.112, 1.804, 18.808], [-3.215, 4.867, 18.795], [-1.151, 1.407, 19.649], [-5.515, 4.469, 19.627], [-1.144, 6.011, 19.629], [-5.521, 9.068, 19.618], [-3.624, 11.756, 19.891], [0.755, 8.705, 19.904], [0.766, 4.095, 19.926], [-3.607, 7.148, 19.908], [1.134, 6.421, 20.75], [-3.251, 9.484, 20.729], [-1.529, 3.692, 20.737], [-5.904, 6.748, 20.721], [3.886, 6.62, 21.85], [-0.524, 9.739, 21.856], [2.203, 3.217, 21.873], [-2.211, 6.327, 21.852]]}, "structure_relaxed_in_r2scan": {"lattice_angstrom": [[4.358, 6.152, 0.0], [-8.716, 6.152, 0.0], [0.621, -2.091, 41.92]], "species": ["Rh", "Rh", "Rh", "Rh", "Rh", "Rh", "Rh", "Rh", "Ge", "Ge", "Ge", "Ge", "Ge", "Ge", "Ge", "Ge", "Rh", "Rh", "Rh", "Rh", "Rh", "Rh", "Rh", "Rh", "Al", "Sb", "Al", "Sb", "Al", "Ga", "Sb", "Sb", "Sb", "Ga", "Sb", "Ga", "Sb", "Ga", "Al", "Sb", "Al", "Sb", "Sb", "Al", "Sb", "Ga", "Sb", "Ga", "Sb", "Ga", "Sb", "Al", "Sb", "Al", "Sb", "Al", "Ga", "Sb", "Ga", "Sb", "Ga", "Sb", "Sb", "Al", "Sb", "Al", "Sb", "Al", "Ga", "Sb", "Ga", "Sb", "Ga", "Sb", "Sb", "Al", "Sb", "Al", "Sb", "Al", "Ga", "Sb", "Ga", "Sb", "Ga", "Sb", "Sb", "Al", "Al", "Sb", "Sb", "Al", "Ga", "Sb", "Sb", "Ga", "Ga", "Sb", "Sb", "Al", "Sb", "Sb", "Sb", "Al", "Rh", "Rh", "Rh", "Rh", "Rh", "Rh", "Rh", "Rh", "Ge", "Ge", "Al", "Ge", "Ge", "Ge", "Ge", "Ge", "Rh", "Rh", "Rh", "Rh", "Rh", "Rh", "Rh", "Rh", "Ge", "Ge", "Ge", "Ge", "Ge", "Ge", "Ge", "Ge", "Rh", "Rh", "Rh", "Rh", "Rh", "Rh", "Rh", "Rh", "Ge", "Ge", "Ge", "Ge", "Ge", "Ge", "Ge", "Ge"], "cartesian_positions_angstrom": [[-5.168, 7.964, -19.277], [-0.76, 4.898, -19.262], [-0.775, 9.515, -19.283], [3.591, 6.394, -19.216], [-3.266, 10.613, -19.019], [1.106, 2.925, -18.994], [-3.252, 6.098, -18.996], [1.165, 7.573, -18.984], [-2.86, 3.803, -18.39], [-1.116, 7.16, -18.303], [-7.218, 6.799, -18.213], [-5.512, 10.176, -18.147], [-2.037, 9.684, -17.14], [-0.188, 3.804, -17.095], [-4.689, 7.028, -17.012], [2.443, 6.519, -17.023], [-4.266, 4.622, -16.506], [-2.337, 2.644, -16.299], [0.126, 6.143, -16.323], [-2.37, 7.334, -16.222], [0.154, 1.534, -16.188], [-4.23, 9.275, -16.025], [-6.636, 5.804, -15.992], [2.054, 4.254, -15.958], [-0.24, 8.427, -15.511], [-2.13, 5.058, -15.063], [-6.287, 8.112, -14.999], [-4.543, 11.581, -14.716], [-0.978, 2.543, -14.269], [-2.748, 8.665, -14.166], [-5.324, 4.613, -14.057], [0.561, 4.831, -13.95], [-6.526, 7.744, -12.179], [0.006, 0.026, -12.055], [-2.071, 1.72, -11.95], [-4.547, 6.008, -11.858], [-2.332, 7.48, -11.874], [0.104, 6.364, -11.853], [-6.539, 9.214, -9.916], [-4.364, 10.763, -9.88], [-2.257, 9.14, -9.775], [0.071, 4.712, -9.768], [-4.422, 4.501, -9.723], [-2.109, 3.184, -9.758], [-6.546, 7.708, -7.68], [-4.349, 12.287, -7.663], [-2.144, 1.56, -7.631], [-4.404, 6.133, -7.62], [-2.209, 7.641, -7.593], [0.029, 6.193, -7.585], [-4.358, 4.62, -5.448], [-2.179, 9.228, -5.448], [-4.358, 10.772, -5.448], [2.179, 3.076, -5.448], [0.0, 4.62, -5.448], [-2.179, 3.076, -5.448], [-4.358, 6.152, -3.269], [-2.179, 7.684, -3.269], [4.358, 6.152, -3.269], [-6.537, 7.684, -3.269], [0.0, 6.152, -3.269], [2.179, 7.684, -3.269], [-4.358, 4.62, -1.09], [-2.179, 9.228, -1.09], [-4.358, 10.772, -1.09], [2.179, 3.076, -1.09], [0.0, 4.62, -1.09], [-2.179, 3.076, -1.09], [-4.358, 6.152, 1.09], [-2.179, 7.684, 1.09], [4.358, 6.152, 1.09], [-6.537, 7.684, 1.09], [0.0, 6.152, 1.09], [2.179, 7.684, 1.09], [-4.358, 4.62, 3.269], [-2.179, 9.228, 3.269], [-4.358, 10.772, 3.269], [2.179, 3.076, 3.269], [0.0, 4.62, 3.269], [-2.179, 3.076, 3.269], [-4.358, 6.152, 5.448], [-2.179, 7.684, 5.448], [4.358, 6.152, 5.448], [-6.537, 7.684, 5.448], [0.0, 6.152, 5.448], [2.179, 7.684, 5.448], [0.031, 4.523, 7.496], [-2.221, 3.151, 7.54], [-2.109, 9.342, 7.57], [-4.391, 10.676, 7.618], [-4.328, 4.783, 7.75], [-6.551, 9.069, 7.766], [-0.046, 6.252, 9.432], [2.219, 7.55, 9.495], [-2.075, 7.894, 9.797], [-4.378, 12.091, 9.862], [-4.323, 6.397, 10.007], [-6.69, 7.683, 10.144], [-0.261, 4.756, 11.567], [-1.772, 2.503, 11.799], [-5.028, 11.298, 12.477], [-3.713, 5.612, 12.545], [-0.944, 8.364, 12.565], [0.964, 2.428, 12.731], [1.29, 4.861, 13.64], [-3.08, 3.298, 13.641], [-1.24, 5.929, 13.682], [-7.403, 6.354, 13.771], [-3.171, 7.91, 13.796], [-1.154, 1.322, 13.791], [-5.614, 8.99, 13.897], [-5.583, 4.353, 14.002], [0.876, 7.096, 14.568], [-0.795, 3.647, 14.615], [-3.567, 10.208, 14.671], [-5.181, 6.721, 14.696], [1.864, 3.743, 15.794], [-2.516, 6.831, 15.816], [0.112, 0.346, 15.834], [-4.286, 3.435, 15.869], [2.149, 6.094, 16.495], [-2.169, 4.528, 16.519], [-2.208, 9.182, 16.597], [-6.5, 7.643, 16.613], [-0.277, 7.248, 16.787], [-0.26, 2.608, 16.812], [-4.593, 5.719, 16.881], [-4.634, 10.363, 16.899], [0.102, 4.955, 17.662], [-4.238, 8.073, 17.684], [-2.542, 2.2, 17.676], [-6.888, 5.318, 17.674], [2.791, 5.23, 18.786], [-1.509, 8.264, 18.78], [1.12, 1.79, 18.801], [-3.195, 4.831, 18.79], [-1.143, 1.406, 19.651], [-5.524, 4.445, 19.592], [-1.13, 6.009, 19.633], [-5.52, 9.072, 19.61], [-3.625, 11.75, 19.869], [0.762, 8.698, 19.898], [0.75, 4.065, 19.885], [-3.615, 7.118, 19.858], [1.143, 6.393, 20.708], [-3.256, 9.465, 20.684], [-1.529, 3.685, 20.715], [-5.906, 6.735, 20.692], [3.853, 6.58, 21.819], [-0.568, 9.703, 21.813], [2.151, 3.173, 21.831], [-2.253, 6.279, 21.814]]}}, {"contact_face": "(100)", "contact_strains_percent": [-1.6, -4.2], "area_angstrom2": 80.4, "formula": "Al22Ga20Ge40Rh47Sb39", "electron_barrier_eV": 0.51, "hole_barrier_eV": 0.34, "interface_energy_J_per_m2": 0.5, "k_mesh": [4, 2, 1], "largest_force_eV_per_angstrom": 0.089, "relaxation_settled": true, "thickest_mixed_layer_angstrom": 0.7, "contact_atoms": 87, "contact_atoms_over_3.6_angstrom_from_the_semiconductors": 60, "structure_from_the_learned_potential": {"lattice_angstrom": [[0.0, 6.152, 0.0], [-13.075, 0.0, 0.0], [1.438, 0.908, 44.422]], "species": ["Rh", "Rh", "Rh", "Rh", "Rh", "Rh", "Rh", "Rh", "Ge", "Ge", "Ge", "Ge", "Ge", "Ge", "Ge", "Ge", "Rh", "Rh", "Rh", "Rh", "Rh", "Rh", "Rh", "Ga", "Al", "Al", "Al", "Rh", "Al", "Sb", "Sb", "Sb", "Sb", "Sb", "Sb", "Ga", "Ga", "Ga", "Al", "Al", "Sb", "Al", "Sb", "Sb", "Sb", "Sb", "Sb", "Ga", "Ga", "Ga", "Sb", "Al", "Sb", "Al", "Sb", "Al", "Ga", "Sb", "Ga", "Sb", "Ga", "Sb", "Sb", "Al", "Sb", "Al", "Sb", "Al", "Ga", "Sb", "Ga", "Sb", "Ga", "Sb", "Sb", "Al", "Sb", "Al", "Sb", "Al", "Ga", "Sb", "Ga", "Sb", "Ga", "Sb", "Al", "Al", "Sb", "Sb", "Sb", "Al", "Sb", "Sb", "Ga", "Ga", "Ga", "Sb", "Al", "Al", "Sb", "Sb", "Sb", "Al", "Rh", "Ga", "Rh", "Rh", "Rh", "Rh", "Rh", "Rh", "Ge", "Ge", "Ge", "Ge", "Ge", "Ge", "Ge", "Ge", "Rh", "Rh", "Rh", "Rh", "Rh", "Rh", "Rh", "Rh", "Ge", "Ge", "Ge", "Ge", "Ge", "Ge", "Ge", "Ge", "Rh", "Rh", "Rh", "Rh", "Rh", "Rh", "Rh", "Rh", "Ge", "Ge", "Ge", "Ge", "Ge", "Ge", "Ge", "Ge", "Rh", "Rh", "Rh", "Rh", "Rh", "Rh", "Rh", "Rh", "Ge", "Ge", "Ge", "Ge", "Ge", "Ge", "Ge", "Ge"], "cartesian_positions_angstrom": [[-1.488, 0.747, -19.039], [-4.665, 0.794, -19.02], [-8.152, 0.812, -18.913], [-11.462, 0.804, -18.896], [-3.037, 3.216, -18.951], [-6.391, 3.248, -18.908], [-13.0, 3.2, -18.839], [-9.869, 3.292, -18.8], [-3.148, 5.439, -17.901], [-6.36, 5.565, -17.913], [-13.02, 5.382, -17.772], [-9.783, 5.644, -17.634], [-1.528, 2.304, -17.155], [-4.736, 2.411, -17.171], [-8.028, 2.507, -17.086], [-11.514, 2.508, -16.963], [-1.613, 0.064, -16.128], [-4.653, 0.182, -16.073], [-7.823, 0.199, -16.067], [-11.659, 0.151, -15.986], [-3.061, 3.827, -16.008], [-9.66, 3.953, -15.934], [-6.273, 3.936, -15.977], [-0.663, 4.046, -15.1], [-9.656, 1.448, -15.13], [-3.086, 1.647, -14.854], [-6.292, 1.702, -14.88], [-11.725, 2.616, -14.463], [-0.367, 0.972, -14.318], [-4.531, 4.662, -14.095], [-7.996, 4.714, -14.069], [-11.248, 5.0, -13.77], [-2.238, 1.455, -12.121], [-6.484, 1.593, -12.099], [-10.933, 1.826, -12.041], [-8.756, 0.153, -11.909], [-12.911, 0.049, -11.795], [-4.42, 6.09, -11.777], [-2.179, 3.026, -9.906], [-6.564, 3.088, -9.879], [-8.7, 4.694, -9.788], [-10.861, 3.178, -9.767], [-0.022, 4.591, -9.748], [-4.355, 4.536, -9.692], [-2.174, 1.555, -7.664], [-6.541, 1.568, -7.666], [-10.892, 1.552, -7.649], [-0.008, 6.173, -7.596], [-4.359, 0.026, -7.59], [-8.704, 0.03, -7.591], [-8.716, 4.62, -5.448], [-10.896, 3.076, -5.448], [-4.358, 4.62, -5.448], [-6.537, 3.076, -5.448], [0.0, 4.62, -5.448], [-2.179, 3.076, -5.448], [-8.716, 0.0, -3.269], [-10.896, 1.532, -3.269], [-4.358, 0.0, -3.269], [-6.537, 1.532, -3.269], [0.0, 0.0, -3.269], [-2.179, 1.532, -3.269], [-8.716, 4.62, -1.09], [-10.896, 3.076, -1.09], [-4.358, 4.62, -1.09], [-6.537, 3.076, -1.09], [0.0, 4.62, -1.09], [-2.179, 3.076, -1.09], [-8.716, 0.0, 1.09], [-10.896, 1.532, 1.09], [-4.358, 0.0, 1.09], [-6.537, 1.532, 1.09], [0.0, 0.0, 1.09], [-2.179, 1.532, 1.09], [-8.716, 4.62, 3.269], [-10.896, 3.076, 3.269], [-4.358, 4.62, 3.269], [-6.537, 3.076, 3.269], [0.0, 4.62, 3.269], [-2.179, 3.076, 3.269], [-8.716, 0.0, 5.448], [-10.896, 1.532, 5.448], [-4.358, 0.0, 5.448], [-6.537, 1.532, 5.448], [0.0, 0.0, 5.448], [-2.179, 1.532, 5.448], [-2.171, 3.148, 7.524], [-10.899, 3.142, 7.55], [-13.072, 4.633, 7.621], [-4.394, 4.572, 7.623], [-8.687, 4.611, 7.671], [-6.55, 2.997, 7.711], [-2.143, 1.583, 9.611], [-10.965, 1.626, 9.695], [-4.284, 0.019, 9.719], [-0.008, 0.015, 9.784], [-8.814, 0.057, 9.81], [-6.51, 1.47, 9.987], [-1.946, 2.372, 12.112], [-11.349, 2.256, 12.259], [-3.876, 5.505, 12.329], [-9.54, 5.577, 12.339], [-0.125, 5.486, 12.439], [-5.64, 1.935, 12.572], [-7.018, 6.018, 13.002], [-7.729, 3.51, 13.249], [-2.046, 4.178, 13.716], [-11.288, 4.168, 13.723], [-0.189, 1.737, 13.732], [-9.438, 1.706, 13.77], [-3.567, 1.621, 13.812], [-5.313, 3.976, 13.899], [-11.409, 0.403, 14.788], [-5.274, 0.202, 14.933], [-1.824, 0.289, 14.894], [-8.034, 0.205, 15.093], [-0.093, 3.501, 15.425], [-9.726, 3.369, 15.529], [-3.522, 3.326, 15.566], [-6.623, 3.187, 15.778], [-0.076, 1.101, 16.582], [-9.746, 1.097, 16.68], [-11.39, 4.814, 16.612], [-3.538, 1.079, 16.702], [-1.858, 4.769, 16.667], [-6.623, 1.042, 16.911], [-5.093, 4.775, 16.858], [-8.187, 4.748, 16.881], [-11.507, 2.52, 17.696], [-1.756, 2.468, 17.738], [-5.006, 2.53, 18.003], [-8.254, 2.517, 17.998], [-9.913, 5.6, 18.498], [-0.088, 5.546, 18.317], [-3.363, 5.59, 18.521], [-6.63, 5.545, 18.74], [-9.994, 1.684, 19.603], [-0.076, 1.657, 19.497], [-3.296, 1.685, 19.645], [-6.642, 1.706, 19.776], [-11.566, 4.131, 19.563], [-1.681, 4.137, 19.588], [-4.912, 4.167, 19.779], [-8.373, 4.161, 19.776], [-11.566, 0.201, 20.701], [-1.67, 0.228, 20.717], [-4.976, 0.308, 20.877], [-8.327, 0.281, 20.832], [-9.953, 3.298, 21.438], [-0.054, 3.297, 21.327], [-3.322, 3.353, 21.487], [-6.676, 3.376, 21.528], [-9.972, 1.073, 22.544], [-0.029, 1.07, 22.458], [-3.265, 1.064, 22.54], [-6.743, 1.088, 22.64], [-11.536, 4.763, 22.555], [-1.606, 4.757, 22.536], [-5.026, 4.766, 22.648], [-8.374, 4.758, 22.663], [-11.546, 2.545, 23.679], [-1.642, 2.515, 23.628], [-4.996, 2.444, 23.722], [-8.358, 2.526, 23.803], [-9.967, 5.627, 24.396], [-0.033, 5.586, 24.301], [-3.298, 5.528, 24.319], [-6.705, 5.546, 24.449]]}, "structure_relaxed_in_r2scan": {"lattice_angstrom": [[0.0, 6.152, 0.0], [-13.075, 0.0, 0.0], [1.406, 0.909, 44.394]], "species": ["Rh", "Rh", "Rh", "Rh", "Rh", "Rh", "Rh", "Rh", "Ge", "Ge", "Ge", "Ge", "Ge", "Ge", "Ge", "Ge", "Rh", "Rh", "Rh", "Rh", "Rh", "Rh", "Rh", "Ga", "Al", "Al", "Al", "Rh", "Al", "Sb", "Sb", "Sb", "Sb", "Sb", "Sb", "Ga", "Ga", "Ga", "Al", "Al", "Sb", "Al", "Sb", "Sb", "Sb", "Sb", "Sb", "Ga", "Ga", "Ga", "Sb", "Al", "Sb", "Al", "Sb", "Al", "Ga", "Sb", "Ga", "Sb", "Ga", "Sb", "Sb", "Al", "Sb", "Al", "Sb", "Al", "Ga", "Sb", "Ga", "Sb", "Ga", "Sb", "Sb", "Al", "Sb", "Al", "Sb", "Al", "Ga", "Sb", "Ga", "Sb", "Ga", "Sb", "Al", "Al", "Sb", "Sb", "Sb", "Al", "Sb", "Sb", "Ga", "Ga", "Ga", "Sb", "Al", "Al", "Sb", "Sb", "Sb", "Al", "Rh", "Ga", "Rh", "Rh", "Rh", "Rh", "Rh", "Rh", "Ge", "Ge", "Ge", "Ge", "Ge", "Ge", "Ge", "Ge", "Rh", "Rh", "Rh", "Rh", "Rh", "Rh", "Rh", "Rh", "Ge", "Ge", "Ge", "Ge", "Ge", "Ge", "Ge", "Ge", "Rh", "Rh", "Rh", "Rh", "Rh", "Rh", "Rh", "Rh", "Ge", "Ge", "Ge", "Ge", "Ge", "Ge", "Ge", "Ge", "Rh", "Rh", "Rh", "Rh", "Rh", "Rh", "Rh", "Rh", "Ge", "Ge", "Ge", "Ge", "Ge", "Ge", "Ge", "Ge"], "cartesian_positions_angstrom": [[-1.478, 0.75, -19.065], [-4.67, 0.8, -19.006], [-8.076, 0.811, -18.923], [-11.451, 0.81, -18.938], [-3.043, 3.226, -18.94], [-6.343, 3.24, -18.882], [-13.021, 3.205, -18.884], [-9.834, 3.266, -18.83], [-3.124, 5.456, -17.896], [-6.341, 5.537, -17.897], [-12.994, 5.385, -17.827], [-9.764, 5.611, -17.742], [-1.507, 2.329, -17.179], [-4.718, 2.412, -17.137], [-8.014, 2.519, -17.102], [-11.544, 2.516, -17.006], [-1.524, 0.102, -16.181], [-4.636, 0.206, -16.092], [-7.853, 0.194, -16.099], [-11.616, 0.157, -16.048], [-3.047, 3.838, -16.0], [-9.707, 3.938, -15.986], [-6.244, 3.935, -15.952], [-0.724, 4.059, -15.049], [-9.649, 1.517, -15.186], [-3.024, 1.651, -14.865], [-6.318, 1.692, -14.892], [-11.777, 2.585, -14.509], [-0.321, 0.857, -14.277], [-4.534, 4.718, -14.094], [-8.038, 4.69, -14.123], [-11.336, 4.977, -13.794], [-2.261, 1.481, -12.109], [-6.508, 1.587, -12.088], [-10.945, 1.821, -12.067], [-8.756, 0.132, -11.931], [-12.934, 0.056, -11.784], [-4.434, 6.12, -11.758], [-2.189, 3.027, -9.881], [-6.578, 3.085, -9.859], [-8.717, 4.696, -9.784], [-10.862, 3.149, -9.768], [-0.026, 4.584, -9.743], [-4.367, 4.543, -9.691], [-2.186, 1.536, -7.654], [-6.547, 1.553, -7.651], [-10.897, 1.532, -7.639], [-0.016, 6.161, -7.604], [-4.368, 0.018, -7.594], [-8.707, 0.024, -7.594], [-8.716, 4.62, -5.448], [-10.896, 3.076, -5.448], [-4.358, 4.62, -5.448], [-6.537, 3.076, -5.448], [0.0, 4.62, -5.448], [-2.179, 3.076, -5.448], [-8.716, 0.0, -3.269], [-10.896, 1.532, -3.269], [-4.358, 0.0, -3.269], [-6.537, 1.532, -3.269], [0.0, 0.0, -3.269], [-2.179, 1.532, -3.269], [-8.716, 4.62, -1.09], [-10.896, 3.076, -1.09], [-4.358, 4.62, -1.09], [-6.537, 3.076, -1.09], [0.0, 4.62, -1.09], [-2.179, 3.076, -1.09], [-8.716, 0.0, 1.09], [-10.896, 1.532, 1.09], [-4.358, 0.0, 1.09], [-6.537, 1.532, 1.09], [0.0, 0.0, 1.09], [-2.179, 1.532, 1.09], [-8.716, 4.62, 3.269], [-10.896, 3.076, 3.269], [-4.358, 4.62, 3.269], [-6.537, 3.076, 3.269], [0.0, 4.62, 3.269], [-2.179, 3.076, 3.269], [-8.716, 0.0, 5.448], [-10.896, 1.532, 5.448], [-4.358, 0.0, 5.448], [-6.537, 1.532, 5.448], [0.0, 0.0, 5.448], [-2.179, 1.532, 5.448], [-2.155, 3.129, 7.543], [-10.887, 3.146, 7.546], [-13.062, 4.629, 7.601], [-4.363, 4.579, 7.623], [-8.677, 4.615, 7.667], [-6.522, 3.007, 7.715], [-2.126, 1.552, 9.629], [-10.964, 1.614, 9.677], [-4.264, -0.028, 9.769], [0.005, -0.031, 9.79], [-8.806, 0.043, 9.827], [-6.493, 1.451, 9.971], [-1.896, 2.334, 12.136], [-11.336, 2.342, 12.202], [-3.804, 5.489, 12.373], [-9.563, 5.606, 12.384], [-0.099, 5.5, 12.44], [-5.624, 2.001, 12.51], [-7.058, 6.086, 13.012], [-7.792, 3.478, 13.276], [-1.957, 4.153, 13.717], [-11.308, 4.18, 13.763], [-0.094, 1.709, 13.738], [-9.533, 1.74, 13.83], [-3.593, 1.625, 13.791], [-5.384, 4.02, 13.876], [-11.436, 0.354, 14.871], [-5.291, 0.225, 14.916], [-1.826, 0.273, 14.826], [-8.051, 0.26, 15.115], [-0.115, 3.443, 15.467], [-9.762, 3.398, 15.626], [-3.518, 3.353, 15.514], [-6.63, 3.213, 15.779], [-0.163, 1.085, 16.606], [-9.8, 1.079, 16.712], [-11.493, 4.811, 16.686], [-3.508, 1.099, 16.66], [-1.867, 4.792, 16.682], [-6.582, 1.067, 16.895], [-5.062, 4.796, 16.842], [-8.152, 4.782, 16.903], [-11.557, 2.508, 17.705], [-1.782, 2.521, 17.732], [-4.984, 2.564, 17.957], [-8.261, 2.518, 17.964], [-9.911, 5.58, 18.527], [-0.125, 5.557, 18.397], [-3.376, 5.624, 18.512], [-6.62, 5.591, 18.734], [-9.953, 1.68, 19.596], [-0.13, 1.68, 19.498], [-3.339, 1.698, 19.615], [-6.613, 1.727, 19.745], [-11.557, 4.126, 19.596], [-1.752, 4.14, 19.612], [-4.933, 4.175, 19.77], [-8.314, 4.15, 19.774], [-11.573, 0.223, 20.672], [-1.718, 0.226, 20.692], [-4.98, 0.287, 20.841], [-8.298, 0.28, 20.807], [-9.927, 3.305, 21.43], [-0.096, 3.32, 21.34], [-3.355, 3.324, 21.474], [-6.65, 3.359, 21.55], [-9.966, 1.076, 22.513], [-0.082, 1.064, 22.424], [-3.299, 1.064, 22.52], [-6.683, 1.068, 22.606], [-11.539, 4.768, 22.539], [-1.688, 4.764, 22.534], [-4.992, 4.776, 22.646], [-8.345, 4.769, 22.648], [-11.562, 2.539, 23.598], [-1.684, 2.529, 23.6], [-4.997, 2.482, 23.689], [-8.331, 2.51, 23.735], [-9.961, 5.62, 24.363], [-0.078, 5.593, 24.257], [-3.324, 5.57, 24.335], [-6.693, 5.55, 24.442]]}}], "notes_on_the_results": {"notes": ["the search could add or remove atoms at the chemical potentials given, as if from a reservoir, and the interface energy includes what that gained; had the two crystals been their only source, with pure elements left over or the alloy's proportions shifted, the same cells would give 0.88 J/m², or less if those elements reacted in turn", "the learned potential has this contact's own cell up to 4% from r²SCAN's, so its choice of cells, and the strain energy that the interface energy rests on, are less sure"]}, "run_times": ["structure search with the learned potential PET-MAD, 6 runs (145 to 212 atoms): 750 to 1,388 s each on 16 vCPUs (AMD EPYC, Intel Xeon).", "r²SCAN relaxation in our DFT code (198 atoms): 136 s on 60 vCPUs (AMD EPYC).", "r²SCAN single point in our DFT code (198 atoms): 507 s on 60 vCPUs (AMD EPYC).", "r²SCAN relaxation in our DFT code, 3 runs (145 to 168 atoms): 211 to 490 s each on 16 vCPUs (AMD EPYC).", "r²SCAN single point in our DFT code (145 atoms): 176 s on 16 vCPUs (Intel Xeon).", "r²SCAN single point in our DFT code, 2 runs (152 to 168 atoms): 165 to 189 s each on 60 vCPUs (Intel Xeon)."]}